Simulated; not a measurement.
{"formula": "K2YbP4O12", "space_group": "I-4", "property": "band gap", "method": {"name": "HSE06, without phonons or spin–orbit coupling, but for the values that name the coupling", "program": "dft", "known_error": "In our tests on two compounds of divalent ytterbium, HSE06's gap without spin–orbit coupling was 0.3 and 0.85 eV narrower than the measured one."}, "notes": ["The change that spin–orbit coupling makes to the gap is from HSE06 made self-consistent with it.", "HSE06 puts ytterbium's filled 4f levels too high, so a gap that starts from them is too narrow, and far too narrow with the coupling.", "The remaining notes are on the crystal's structure and ground state.", "r²SCAN binds trivalent Yb too weakly, by about 0.6 eV for each Yb atom beyond its usual error, and divalent YbCl₂ by 0.4, in our tests against measurement.", "r²SCAN puts ytterbium's filled 4f states too high, so the real gap may be much wider than r²SCAN's."], "structure": {"cell": {"a": 7.358, "c": 9.914}, "sites": [["K", "4e", 0, 0, 0.1733], ["Yb", "2c", 0, 0.5, 0.25], ["P", "8g", 0.1614, 0.2183, 0.5343], ["O", "8g", 0.0523, 0.8053, 0.5694], ["O", "8g", 0.1104, 0.6923, 0.0409], ["O", "8g", 0.1825, 0.7437, 0.3353]], "relaxed_in": "r²SCAN", "starting_structure": "a guess, made by putting other elements into another crystal's structure, and relaxing or resizing it with learned potentials"}, "values": {"band_gap_eV": 2.46, "gap_type": "direct", "valence_top_at": "Γ", "conduction_bottom_at": "Γ", "least_direct_gap_eV": 2.46, "band_gap_with_spin_orbit_eV": 1.83, "least_direct_gap_with_spin_orbit_eV": 1.83}, "ground_state": {"method": "r²SCAN", "program": "dft", "energy_above_hull_meV_per_atom": 31, "band_gap_eV": 0.14, "band_gap_with_spin_orbit_eV": 0.0, "magnetic_order": "none"}, "notes_on_the_results": {"notes": ["The remaining notes are on the crystal's structure and ground state.", "Spin–orbit coupling takes the ground state's density of states at the Fermi level from 0.00 to 1.08 per eV per atom."]}, "run_times": {"this_property": ["HSE06 single point (19 atoms, 4×4×4 k-mesh): 2.0 min on 16 vCPUs (Intel Xeon).", "HSE06 single point with band energies (19 atoms, 45 k-points, bands at 4 k-points): 2.1 min on 16 vCPUs (Intel Xeon).", "HSE06+SOC single point with band energies (19 atoms, 45 k-points, bands at 1 k-point): 8.3 min on 32 vCPUs (Intel Xeon).", "Together these used 5.5 vCPU-hours."]}}